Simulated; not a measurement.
{"title": "Later ligand exchange, on amorphous SiO₂ with 4.1 OH per nm²: first GaMe₃ binds at O–H and loses Me as CH₄; and in this step the grafted group loses Me as CH₄ to another O–H", "sort": "later ligand exchange", "process": "Steps of this sort occur in a precursor's half-cycle of atomic layer deposition. These molecules and this surface are one of many combinations that were calculated for comparison, and need not be a working process.", "equation": "O–H* + O–GaMe₂* → (O)₂GaMe* + CH₄", "notation": "A star marks what is bound to the surface. The atoms before a grafted atom count the surface's hydrogens that its ligands have taken, and it may be bonded to more. Me is methyl.", "surface": "amorphous SiO₂ with 4.1 OH per nm², carrying the product of O–H* + GaMe₃ → O–GaMe₂* + CH₄. Its Ga atom is bonded to one O and one OH of the face's own", "molecules": ["GaMe₃, trimethylgallium (TMGa)", "CH₄, methane"], "series": [{"series": "on several surfaces: first GaMe₃ binds at X–H and loses Me as CH₄; and in this step the grafted group loses Me as CH₄ to another X–H", "what_changes": "the surface", "here": "amorphous SiO₂ with 4.1 OH per nm²"}, {"series": "on amorphous SiO₂ with 4.1 OH per nm²: first MMe₃ binds at O–H and loses Me as CH₄; and in this step the grafted group loses Me as CH₄ to another O–H", "what_changes": "the central atom M", "here": "Ga"}, {"series": "on amorphous SiO₂ with 4.1 OH per nm²: first GaL₃ binds at O–H and loses L as HL; and in this step the grafted group loses L as HL to another O–H", "what_changes": "the ligand L", "here": "Me"}, {"series": "on amorphous SiO₂ with 4.1 OH per nm²: GaMe₃ loses one Me after another, the first as it arrives from the gas", "what_changes": "the number of ligands already lost", "here": 1}], "method": {"slab": "The slab was cut from a glass that the learned potential PET-MAD-S 1.6 quenched from the melt, and that r²SCAN+rVV10 relaxed to zero stress. Its lower part is held, and the cut bonds there are capped with H or OH. That potential chose which silanols to condense, and annealed the top, and r²SCAN+rVV10 then chose among several forms. This is one patch of 1.5 nm² of one glass, whose sites differ from each other and from other patches'. It has strained small rings, and hollows about 5 Å deep. The first exchange was kept to silanols with another Si's within 3.2 Å, so that a second is in reach. For this record DFT relaxed all but the 34 held atoms of the slab's 109 (GaSi₂₉C₂H₁₇O₆₀), in a periodic cell of 12.05 by 12.04 Å at 91° (1.45 nm²) that is 25 Å high.", "dft": "Plane-wave PAW DFT in our DFT code, with a cutoff of 540 eV (around which the plane waves fade out), the Γ point alone, Gaussian smearing of 0.01 eV and a dipole correction. Each gas is one molecule in a box, at the same cutoff. Structures were converged on r²SCAN+rVV10's own forces, to 0.03 eV/Å unless a doubt says otherwise, by our optimiser, in which a learned potential only chooses the next point. Each energy is then a single point with a search for lower electronic states, magnetic ones included. The values in HSE06-D3(BJ), rev-vdW-DF2, RPBE and ωB97M-V are such single points on r²SCAN+rVV10's structures, and not those methods' own minima or saddles. RPBE has no dispersion term, so can put a state that dispersion binds, as it does a large adsorbed molecule, far too high.", "search": "Paths were searched with the potential PET-MAD (PET-MAD-S 1.6, learned from r²SCAN without spin), with D3(BJ) added. From 6 choices of reacting atoms it relaxed 201 poses with the bonds half made, tried to climb from 30 of them to saddles, and drove the bonds from 20 other starts, and found 43 paths, repeats included. The choices were of these sorts: at an OH bonded to one Ga and one Si, with that group's own hydrogen; at an OH bonded to one Si, with that group's own hydrogen. A second learned potential made 149 further searches for saddles. 7 of the lowest paths were then tried in DFT. The record gives one that runs downhill from the gas if there is one, and otherwise the lowest, preferring those without side reactions. Each saddle has a negative curvature in DFT, and was followed down on both sides. A lower path, or another reaction altogether, may exist.", "clusters": "A value “on a cluster” is the slab's in ωB97M-V, plus the named method's less ωB97M-V's on C2H11GaO2Si, which is cut from each structure around the reacting atoms, with H on its 4 cut bonds. A gas is its own cluster. Those runs are our DFT code's, all-electron and scalar-relativistic, with the functionals in x2c-TZVPPall with added diffuse functions, and with no counterpoise correction. CCSD(T) is on restricted Hartree–Fock orbitals, with a frozen core and frozen natural orbitals, in x2c-TZVPPall, and MP2 adds the step to x2c-QZVPPall with diffuse functions, without extrapolating. Whatever the cluster leaves out, such as most of a molecule's binding by dispersion, stays the hybrid's. As a test of the cut, the change from r²SCAN+rVV10 to ωB97M-V in the barrier differs by 0.02 eV between cluster and slab, or 1% of that value.", "zero_point_terms": "They are harmonic, from the vibrations of 13 atoms at and around the reacting bonds, with all the others held. Each is for r²SCAN+rVV10's own states, and needn't suit a method whose value is between others.", "warnings": "The optimiser's points go through the program's interface for dynamics, which can warn of a trajectory's energy whenever the search jumps to an unrelated structure. A real change of electronic state at a given structure shows against its single point, and is then listed as a doubt."}, "known_errors": ["This sort of step missed our check against measurements. Against 4 measured apparent activation energies, of silanes with silica's OH and of water with Al–CH₃, with zero-point terms added, r²SCAN+rVV10 was off by 0.27 eV on average (31% of their mean size), and too low in 2. On the same structures the error was 0.26 eV (30%) in HSE06-D3(BJ), 0.28 eV (33%) in rev-vdW-DF2, 0.48 eV (56%) in RPBE. Of 5 differences over 0.3 eV between those cases, r²SCAN+rVV10 had the right sign in 3, and was off by 0.45 eV (55%) on average. One reference was measured in supercritical CO₂, and one is our slope through two measured rates. No barrier of a metal precursor, or on a nitride, was checked. As a rough test of energies, one molecule's ligand exchanges in r²SCAN+rVV10 released this share of a whole cycle's measured heat, which includes the film's condensation: 72% for Al₂O₃.", "In 97 random steps of this kind, searched with one potential, a second search with twice the tries found a path more than 0.1 eV lower, or one with no barrier, in 16, where barriers averaged 0.9 eV. Three slower ones hadn't ended, and neither search can find a mechanism that wasn't among its routes.", "On our structures, mostly of non-metals, VASP's single points repeated 133 of r²SCAN+rVV10's barriers to 0.008 eV on average (1% of their mean size), and 159 reaction energies to 0.012 eV (1%). A finer k-mesh moved such values by under 0.01 eV on average (under 1%), and by 0.17 eV at most.", "Energies are electronic ones, extrapolated to no smearing, with no zero-point, thermal or entropy terms and no spin–orbit coupling. They hold for this slab and coverage, and the slab's size wasn't varied for this case."], "reacting_bonds": {"site_and_mechanism": "at an OH bonded to one Ga and one Si, with that group's own hydrogen", "bonds_to_form": ["H91–C106"], "bonds_to_break": ["O90–H91", "Ga101–C106"]}, "outcome": "One saddle was found on the path.", "values": [{"quantity": "barrier", "definition": "The energy of the saddle less that of the surface before the step.", "eV": {"r²SCAN+rVV10": 1.25, "CCSD(T) on a cluster": 1.43, "HSE06-D3(BJ)": 1.29, "rev-vdW-DF2": 1.24, "RPBE": 1.24, "ωB97M-V": 1.42}, "agreement": "The slab's 4 methods with dispersion span 0.18 eV, or 14% of r²SCAN+rVV10's value.", "zero_point_term_to_add_eV": {"r²SCAN+rVV10": -0.13}}, {"quantity": "reverse barrier", "definition": "The energy of the saddle less that of the path's end.", "eV": {"r²SCAN+rVV10": 1.47, "CCSD(T) on a cluster": 1.67, "HSE06-D3(BJ)": 1.48, "rev-vdW-DF2": 1.45, "RPBE": 1.58, "ωB97M-V": 1.62}, "agreement": "The slab's 4 methods with dispersion span 0.17 eV, or 12% of r²SCAN+rVV10's value.", "zero_point_term_to_add_eV": {"r²SCAN+rVV10": -0.1}}, {"quantity": "reaction energy", "definition": "The energy of the products apart less that of the surface before the step. It's negative where the step releases energy. The surface after was relaxed from this path's end, and may not be in its lowest form.", "eV": {"r²SCAN+rVV10": -0.08, "CCSD(T) on a cluster": -0.12, "HSE06-D3(BJ)": 0.0, "rev-vdW-DF2": -0.06, "RPBE": -0.21, "ωB97M-V": -0.05}, "agreement": "The slab's 4 methods with dispersion span 0.08 eV. RPBE, without dispersion, has the same sign as r²SCAN+rVV10.", "zero_point_term_to_add_eV": {"r²SCAN+rVV10": -0.04}}, {"quantity": "reaction energy to the lowest product found", "definition": "The same equation's energy, to the lowest product of a separate search over sites and conformers, which a learned potential proposed and DFT relaxed. No path to that product was calculated. This case's series take this value. Its route or site, before it relaxed: at an OH bonded to one Ga and one Si, with that group's own hydrogen. In it O90 is bonded to Si69 and Ga101; Ga101 is bonded to O90, O94 and C106.", "eV": {"r²SCAN+rVV10": -0.15, "HSE06-D3(BJ)": -0.13, "rev-vdW-DF2": -0.17, "RPBE": -0.46, "ωB97M-V": -0.17}, "agreement": "The slab's 4 methods with dispersion agree on the sign, and span 0.04 eV, or 27% of r²SCAN+rVV10's value. RPBE, without dispersion, has the same sign as r²SCAN+rVV10."}, {"quantity": "reaction energy before anything leaves", "definition": "The energy of the path's end less that of the surface before the step.", "eV": {"r²SCAN+rVV10": -0.22, "CCSD(T) on a cluster": -0.24, "HSE06-D3(BJ)": -0.18, "rev-vdW-DF2": -0.21, "RPBE": -0.33, "ωB97M-V": -0.2}, "agreement": "The slab's 4 methods with dispersion agree on the sign, and span 0.04 eV, or 18% of r²SCAN+rVV10's value. RPBE, without dispersion, has the same sign as r²SCAN+rVV10.", "zero_point_term_to_add_eV": {"r²SCAN+rVV10": -0.02}}, {"quantity": "desorption energy of what leaves", "definition": "The energy of the products apart less that of the path's end. It includes the surface's relaxation afterwards, and no barrier to it was searched for.", "eV": {"r²SCAN+rVV10": 0.14, "CCSD(T) on a cluster": 0.13, "HSE06-D3(BJ)": 0.18, "rev-vdW-DF2": 0.15, "RPBE": 0.12, "ωB97M-V": 0.14}, "agreement": "The slab's 4 methods with dispersion agree on the sign, and span 0.04 eV, or 29% of r²SCAN+rVV10's value. RPBE, without dispersion, has the same sign as r²SCAN+rVV10.", "zero_point_term_to_add_eV": {"r²SCAN+rVV10": -0.01}}], "rate_constants": {"about": "log₁₀ of rates in s⁻¹ over one saddle at one site, by harmonic transition-state theory. Each takes its method's energies, and r²SCAN+rVV10's quantum vibrations of the atoms that the zero-point terms cover, with those under 50 cm⁻¹ raised to that. The spread is that of the methods with dispersion. It isn't the whole error, since tunnelling, other paths, anharmonic motion and the other atoms' entropy are left out. None is given where a barrier is too low for the theory, or from a molecule that the method binds by under 3kT. They haven't been checked against measurements, and aren't rates of growth or etching.", "tables": [{"of": "From the surface before the step over the saddle.", "rates": [{"celsius": 100, "log10_per_second": {"r²SCAN+rVV10": -2.5, "CCSD(T) on a cluster": -5.0, "HSE06-D3(BJ)": -3.1, "rev-vdW-DF2": -2.4, "RPBE": -2.4, "ωB97M-V": -4.9}, "spread_in_decades": 2.6}, {"celsius": 200, "log10_per_second": {"r²SCAN+rVV10": 0.8, "CCSD(T) on a cluster": -1.2, "HSE06-D3(BJ)": 0.2, "rev-vdW-DF2": 0.8, "RPBE": 0.8, "ωB97M-V": -1.1}, "spread_in_decades": 2.0}, {"celsius": 300, "log10_per_second": {"r²SCAN+rVV10": 2.9, "CCSD(T) on a cluster": 1.3, "HSE06-D3(BJ)": 2.5, "rev-vdW-DF2": 2.9, "RPBE": 2.9, "ωB97M-V": 1.3}, "spread_in_decades": 1.6}, {"celsius": 400, "log10_per_second": {"r²SCAN+rVV10": 4.4, "CCSD(T) on a cluster": 3.0, "HSE06-D3(BJ)": 4.0, "rev-vdW-DF2": 4.4, "RPBE": 4.4, "ωB97M-V": 3.0}, "spread_in_decades": 1.4}]}, {"of": "Backwards from the path's end over the saddle. The molecule can desorb instead, so this doesn't rank gases by how readily they react.", "rates": [{"celsius": 100, "log10_per_second": {"r²SCAN+rVV10": -7.7, "CCSD(T) on a cluster": -10.5, "HSE06-D3(BJ)": -7.9, "rev-vdW-DF2": -7.5, "RPBE": -9.2, "ωB97M-V": -9.8}, "spread_in_decades": 3.0}, {"celsius": 200, "log10_per_second": {"r²SCAN+rVV10": -3.9, "CCSD(T) on a cluster": null, "HSE06-D3(BJ)": -4.0, "rev-vdW-DF2": -3.8, "RPBE": null, "ωB97M-V": -5.6}}, {"celsius": 300, "log10_per_second": {"r²SCAN+rVV10": null, "CCSD(T) on a cluster": null, "HSE06-D3(BJ)": -1.5, "rev-vdW-DF2": null, "RPBE": null, "ωB97M-V": null}}]}]}, "states": {"about": "All of these are r²SCAN+rVV10's, unless a key names another method. An atom's number is its place in the cell, and a bonded neighbour is any atom within about 1.3 times the sum of the covalent radii, which at a saddle can be a mere contact. Energies count from the surface before the step, with any arriving gas far away. An imaginary wavenumber is from DFT's curvature along a direction that the optimiser's model gave, so its size is a lower limit. Stiff vibrations are the harmonic ones above 1300 cm⁻¹, of the atoms around the reacting bonds alone. A slab's gap and edges are those of the whole thin slab at its k-points, surface states and underside included, so they aren't the material's own. Where a molecule has no bound empty level, its LUMO is a state of its box. The dipole is the whole cell's, and is positive where its positive end is on top.", "in_order": [{"state": "the surface before the step", "is": "a minimum", "energy_eV": 0.0, "lengths_Å": {"H91–C106": 3.43, "O90–H91": 0.98, "Ga101–C106": 1.95}, "bonded_neighbours_Å": {"O90": "H91 0.98, Si69 1.65, Ga101 2.10", "H91": "O90 0.98", "Ga101": "O94 1.87, O90 2.10, C102 1.95, C106 1.95", "C106": "H109 1.09, H107 1.09, H108 1.09, Ga101 1.95"}, "bader_charges_e": {"O90": -1.47, "H91": 0.66, "Ga101": 1.55, "C106": -0.41}, "gap_eV": {"r²SCAN+rVV10": 5.0, "HSE06-D3(BJ)": 5.81}, "band_edges_from_the_vacuum_eV": {"r²SCAN+rVV10": {"highest_filled": -6.79, "lowest_empty": -1.79}, "HSE06-D3(BJ)": {"highest_filled": -7.4, "lowest_empty": -1.59}}, "dipole_e_Å": -0.38}, {"state": "the path's start", "is": "a minimum", "energy_eV": 0.0, "lengths_Å": {"H91–C106": 3.44, "O90–H91": 0.98, "Ga101–C106": 1.95}}, {"state": "the saddle", "is": "a saddle", "energy_eV": 1.25, "lengths_Å": {"H91–C106": 1.44, "O90–H91": 1.23, "Ga101–C106": 2.12}, "angles_deg": {"O90–H91–C106": 156, "Ga101–C106–H91": 59}, "imaginary_wavenumber_per_cm": 1298, "bonded_neighbours_Å": {"O90": "H91 1.23, Si69 1.61, Ga101 1.96", "H91": "O90 1.23, Ga101 1.84", "Ga101": "O94 1.80, O90 1.96, H91 1.84, C102 1.93, C106 2.12", "C106": "H109 1.09, H108 1.09, H107 1.10, Ga101 2.12"}, "bader_charges_e": {"O90": -1.49, "H91": 0.49, "Ga101": 1.65, "C106": -0.52}, "gap_eV": {"r²SCAN+rVV10": 5.55, "HSE06-D3(BJ)": 6.35}, "dipole_e_Å": -0.16}, {"state": "the path's end", "is": "a minimum", "energy_eV": -0.22, "lengths_Å": {"H91–C106": 1.09, "O90–H91": 2.69, "Ga101–C106": 2.96}, "bonded_neighbours_Å": {"O90": "Si69 1.59, Ga101 1.78", "H91": "C106 1.09", "Ga101": "O90 1.78, O94 1.78, C102 1.92", "C106": "H109 1.09, H107 1.09, H91 1.09, H108 1.09"}, "bader_charges_e": {"O90": -1.51, "H91": 0.01, "Ga101": 1.69, "C106": -0.04}, "gap_eV": {"r²SCAN+rVV10": 6.01, "HSE06-D3(BJ)": 6.96}, "dipole_e_Å": -0.16}, {"state": "the surface after the step", "is": "a minimum", "stiff_vibrations_per_cm": [1455, 1457, 3039, 3124, 3154], "bonded_neighbours_Å": {"O90": "Si69 1.60, Ga101 1.78", "Ga101": "O90 1.78, O94 1.79, C102 1.93"}, "bader_charges_e": {"O90": -1.49, "Ga101": 1.68}, "gap_eV": {"r²SCAN+rVV10": 5.98, "HSE06-D3(BJ)": 6.92}, "band_edges_from_the_vacuum_eV": {"r²SCAN+rVV10": {"highest_filled": -7.81, "lowest_empty": -1.82}, "HSE06-D3(BJ)": {"highest_filled": -8.53, "lowest_empty": -1.61}}, "dipole_e_Å": -0.35}, {"state": "the leaving gas", "is": "a molecule of CH₄", "lengths_Å": {"H91–C106": 1.09}, "bonded_neighbours_Å": {"H91": "C106 1.09", "C106": "H108 1.09, H107 1.09, H91 1.09, H109 1.09"}, "bader_charges_e": {"H91": -0.01, "C106": 0.02}, "homo_lumo_gap_eV": {"r²SCAN+rVV10": 9.74, "HSE06-D3(BJ)": 10.18}}]}, "structures": {"about": "Positions in Å of the reacting groups and the atoms that hold them, with the vacuum along +z. The slab is periodic in its plane, so two bonded atoms may be printed a cell apart. The minima and saddles are r²SCAN+rVV10's.", "the path's start": "Si69 5.85 11.42 14.35; O90 7.11 10.43 14.75; H91 7.62 10.07 14.00; O94 8.25 8.04 14.91; Ga101 7.71 9.16 16.30; C102 6.02 8.56 17.06; C106 9.23 10.14 17.04; H107 8.96 11.19 17.16; H108 9.54 9.76 18.01; H109 10.07 10.06 16.34", "the saddle": "Si69 5.84 11.46 14.37; O90 7.08 10.58 14.91; H91 7.81 10.70 15.89; O94 8.32 7.97 14.89; Ga101 7.26 8.94 15.97; C102 5.65 8.21 16.75; C106 8.55 10.25 17.04; H107 8.83 11.31 16.97; H108 8.15 10.14 18.05; H109 9.49 9.70 16.94", "the path's end": "Si69 5.87 11.42 14.37; O90 7.10 10.56 14.89; H91 8.64 10.80 17.08; O94 8.31 7.97 14.86; Ga101 7.10 8.98 15.70; C102 5.89 8.40 17.08; C106 9.38 10.02 17.27; H107 10.11 10.40 17.98; H108 8.93 9.12 17.70; H109 9.89 9.76 16.34"}, "run_times": ["search for the lowest product with the learned potential PET-MAD and D3(BJ), 2 runs (109 to 114 atoms): 356 to 706 s each on 16 vCPUs (AMD EPYC, Intel Xeon).", "first guesses at the step's saddles with the learned potential PET-MAD and D3(BJ), 2 runs (109 to 114 atoms): 463 to 464 s each on 16 vCPUs (AMD EPYC, Intel Xeon).", "relaxations with a learned potential, and not DFT, 2 runs (104 to 109 atoms): 32 to 53 s each on one shared H100.", "checks of the proposed structures with the learned potential PET-MAD and D3(BJ), 3 runs (109 to 114 atoms): 50 to 176 s each on 8 vCPUs (AMD EPYC, Intel Xeon).", "r²SCAN+rVV10 relaxation in our DFT code, with the learned potential PET-MAD choosing the steps, 11 runs (101 to 109 atoms): 48 to 135 s each on 16 vCPUs (AMD EPYC, Intel Xeon).", "r²SCAN+rVV10 single point in our DFT code, with a search for lower electronic states, 15 runs (101 to 109 atoms): 40 to 125 s each on 16 vCPUs (AMD EPYC).", "r²SCAN+rVV10 relaxation of a molecule in our DFT code, with the learned potential PET-MAD choosing the steps, 3 runs (5 to 13 atoms): 13 to 44 s each on 8 vCPUs (AMD EPYC).", "r²SCAN+rVV10 single point of a molecule in our DFT code, with a search for lower electronic states, 3 runs (5 to 13 atoms): 17 to 37 s each on 8 vCPUs (AMD EPYC).", "search for the step's paths with the learned potential PET-MAD and D3(BJ) (109 atoms): 3,136 s on 16 vCPUs (Intel Xeon).", "searches for saddles and their ends with a learned potential, and not DFT, 3 runs (109 atoms): 9 to 97 s each on one shared H100.", "turning groups about their bonds, with no energies: 2 s on 4 vCPUs (Intel Xeon).", "r²SCAN+rVV10 search for saddles and their ends in our DFT code, with the learned potential PET-MAD choosing the steps (109 atoms): 1,162 s on 16 vCPUs (Intel Xeon).", "rev-vdW-DF2 single point in our DFT code, with a search for lower electronic states, 2 runs (104 to 109 atoms): 46 to 56 s each on 16 vCPUs (AMD EPYC).", "RPBE single point in our DFT code, with a search for lower electronic states, 2 runs (104 to 109 atoms): 33 to 64 s each on 16 vCPUs (AMD EPYC, Intel Xeon).", "HSE06-D3(BJ) single point in our DFT code, with a search for lower electronic states, 2 runs (104 to 109 atoms): 17 to 18 s each on one H200.", "ωB97M-V single point in our DFT code, with a search for lower electronic states, 2 runs (104 to 109 atoms): 26 to 33 s each on one H200.", "rev-vdW-DF2 single point of a molecule in our DFT code, with a search for lower electronic states (5 atoms): 21 s on 8 vCPUs (AMD EPYC).", "RPBE single point of a molecule in our DFT code, with a search for lower electronic states (5 atoms): 9 s on 8 vCPUs (AMD EPYC).", "HSE06-D3(BJ) single point of a molecule in our DFT code, with a search for lower electronic states (5 atoms): 21 s on 8 vCPUs (AMD EPYC).", "ωB97M-V single point of a molecule in our DFT code, with a search for lower electronic states (5 atoms): 60 s on 8 vCPUs (AMD EPYC).", "rev-vdW-DF2 single points on 3 structures in our DFT code, with a search for lower electronic states (109 atoms): 145 s on 16 vCPUs (AMD EPYC).", "RPBE single points on 3 structures in our DFT code, with a search for lower electronic states (109 atoms): 121 s on 16 vCPUs (AMD EPYC).", "HSE06-D3(BJ) single points on 3 structures in our DFT code, with a search for lower electronic states (109 atoms): 49 s on one H200.", "ωB97M-V single points on 3 structures in our DFT code, with a search for lower electronic states (109 atoms): 84 s on one H200.", "r²SCAN+rVV10 force constants by finite differences in our DFT code, 4 runs (104 to 109 atoms): 405 to 1,344 s each on 16 vCPUs (AMD EPYC, Intel Xeon).", "r²SCAN+rVV10 force constants by finite differences in our DFT code (5 atoms): 106 s on 8 vCPUs (AMD EPYC).", "single points of a molecule or a capped cluster in HSE06-D3(BJ), ωB97M-V, r²SCAN+rVV10, in a triple-zeta basis, in our DFT code, 5 runs (5 to 17 atoms): 7 to 18 s each on 8 vCPUs (AMD EPYC, Intel Xeon).", "CCSD(T) of a molecule or a capped cluster in a triple-zeta basis, with MP2 in a quadruple-zeta one, in our DFT code, 4 runs (12 to 17 atoms): 31 to 65 s each on 16 vCPUs (AMD EPYC).", "CCSD(T) of a molecule or a capped cluster in a triple-zeta basis, with MP2 in a quadruple-zeta one, in our DFT code (5 atoms): 8 s on 8 vCPUs (Intel Xeon)."]}